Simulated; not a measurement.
{"series": "The resistance of the (30-32) twin boundary in WC type conductors", "what_changes": "the conductor, and with it any crystal structure and the boundary's lowest form, such as which element lies on its plane", "about": "These values are gathered from the members' own records, and the series may have further members that aren't given here. A pair of members is compared in the methods that have both. The methods disagree on it if two put it in opposite orders, each by more than any stated margin, and it's otherwise too close to tell if one is within that margin. Signs are counted likewise. A percentage is null where the mean size is within the margin. Agreement between methods doesn't show that they're right.", "quantities": [{"quantity": "the specific resistance at 300 K, in fΩ m²", "methods_and_checks": [{"for": ["MoP (WC type)", "TaN (WC type)"], "about": "Landauer transmission from plane-wave DFT, in r²SCAN, PBEsol and LDA, across one flat, ordered boundary that r²SCAN relaxed from potentials' proposals. The resistance leaves out the perfect crystals' ballistic one. We found no usable measurement of the resistance of a boundary or fault in such a compound. On elemental metals' clean boundaries this method missed its lab check, as in earlier studies, since real polycrystals resisted up to several times as much."}, {"for": ["WC (WC type)"], "about": "Landauer transmission from plane-wave DFT, in r²SCAN, PBEsol, LAK (the meta-GGA of Lebeda, Aschebrock and Kümmel) and PBEsol+SOC (with spin–orbit coupling), across one flat, ordered boundary that r²SCAN relaxed from potentials' proposals. The resistance leaves out the perfect crystals' ballistic one. We found no usable measurement of the resistance of a boundary or fault in such a compound. On elemental metals' clean boundaries this method missed its lab check, as in earlier studies, since real polycrystals resisted up to several times as much."}], "members": [{"member": "MoP (WC type)", "note": "In PBEsol and LDA: the program warned of lost moment.", "r²SCAN": 2.69, "PBEsol": 2.47, "LDA": 2.46}, {"member": "TaN (WC type)", "note": "Few or none of the search's random starts led straight to this form, so a lower one may well exist. In r²SCAN, PBEsol and LDA: a crystal has few channels. In PBEsol and LDA: the program warned of lost moment.", "r²SCAN": 120.0, "PBEsol": 93.9, "LDA": 87.7}, {"member": "WC (WC type)", "r²SCAN": 9.24, "PBEsol": 8.17, "LAK": 10.9, "PBEsol+SOC": 9.11}], "agreement": {"margin": 0.02, "all methods": {"on_each_member's_sign": {"agree": 3, "disagree": 0}, "on_each_pair's_order": {"agree": 3, "disagree": 0}}, "PBEsol against r²SCAN": {"on_each_member's_sign": {"agree": 3, "disagree": 0}, "on_each_pair's_order": {"agree": 3, "disagree": 0}, "mean_difference": -9.13, "mean_absolute_difference_as_percent_of_the_mean_size": 20.8, "mean_absolute_difference_in_changes_between_members_as_percent_of_their_mean_size": 22.1}, "LDA against r²SCAN": {"on_each_member's_sign": {"agree": 2, "disagree": 0}, "on_each_pair's_order": {"agree": 1, "disagree": 0}, "mean_difference": -16.3, "mean_absolute_difference_as_percent_of_the_mean_size": 26.5, "mean_absolute_difference_in_changes_between_members_as_percent_of_their_mean_size": 27.3}}}]}